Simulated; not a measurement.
{"series": "A metal's adatom takes a ligand from the terrace and desorbs (the metal and its face: Ni on Ni(111); the atoms of that element that it already has: 1; its other ligands, which are O atoms: 0; the atoms of that element on the cell's terrace: 1)", "what_changes": "the element that it takes", "about": "These values are gathered from the members' own records, and the series may have further members that aren't given here. A pair of members is compared in the methods that have both. The methods disagree on it if two put it in opposite orders, each by more than any stated margin, and it's otherwise too close to tell if one is within that margin. Signs are counted likewise. A percentage is null where the mean size is within the margin. Agreement between methods doesn't show that they're right.", "quantities": [{"quantity": "the barrier to the ligand's uptake, from the lowest earlier minimum, in eV", "methods_and_checks": ["Plane-wave PAW DFT on slabs in the DFT code, with no zero-point terms. A learned potential proposed the structures, r²SCAN+rVV10 converged them, and any other method is a single point on those. This sort of step hasn't been checked against measurements. In a related check of 14 measured bonds of H, O, Cl and I atoms to metals, r²SCAN+rVV10 overbound by a mean 12% (28% in the four with a halogen), where RPBE erred by 5%. The methods' agreement is therefore also counted without them. Each member's path starts from just one arrangement. So a difference of several tenths of an eV, or as much as a barrier itself, may only reflect the side from which the ligand comes, or a missed path."], "members": [{"member": "Cl", "note": "Its own record lists a doubt. The barrier counts from before a move of 2.2 Å to the path's start, whose own saddle wasn't located. ", "r²SCAN+rVV10": 0.18, "rev-vdW-DF2": 0.15, "RPBE": 0.16}, {"member": "Br", "note": "Its own record lists a doubt. The barrier counts from before a move of 2.1 Å to the path's start, whose own saddle wasn't located. ", "r²SCAN+rVV10": 0.09, "rev-vdW-DF2": 0.07, "RPBE": 0.06}, {"member": "I", "note": "Its own record lists a doubt.", "r²SCAN+rVV10": 0.13, "rev-vdW-DF2": 0.13, "RPBE": 0.12}], "agreement": {"margin": 0.03, "rev-vdW-DF2 against r²SCAN+rVV10": {"on_each_member's_sign": {"agree": 3, "disagree": 0}, "on_each_pair's_order": {"agree": 2, "disagree": 0, "too_close_to_tell": 1}, "mean_difference": -0.0167, "mean_absolute_difference_as_percent_of_the_mean_size": 12.5, "mean_absolute_difference_in_changes_between_members_as_percent_of_their_mean_size": 33.3}, "RPBE against r²SCAN+rVV10": {"on_each_member's_sign": {"agree": 3, "disagree": 0}, "on_each_pair's_order": {"agree": 3, "disagree": 0}, "mean_difference": -0.02, "mean_absolute_difference_as_percent_of_the_mean_size": 15.0, "mean_absolute_difference_in_changes_between_members_as_percent_of_their_mean_size": 22.2}}}, {"quantity": "the reaction energy of the ligand's uptake, to the lowest adsorbed product found, in eV", "methods_and_checks": ["Plane-wave PAW DFT on slabs in the DFT code, with no zero-point terms. A learned potential proposed the structures, r²SCAN+rVV10 converged them, and any other method is a single point on those. This sort of step hasn't been checked against measurements. In a related check of 14 measured bonds of H, O, Cl and I atoms to metals, r²SCAN+rVV10 overbound by a mean 12% (28% in the four with a halogen), where RPBE erred by 5%. The methods' agreement is therefore also counted without them."], "members": [{"member": "Cl", "note": "Its own record lists a doubt.", "r²SCAN+rVV10": -0.05, "rev-vdW-DF2": -0.15, "RPBE": -0.21}, {"member": "Br", "note": "Its own record lists a doubt.", "r²SCAN+rVV10": -0.1, "rev-vdW-DF2": -0.15, "RPBE": -0.11}, {"member": "I", "note": "Its own record lists a doubt.", "r²SCAN+rVV10": -0.19, "rev-vdW-DF2": -0.3, "RPBE": -0.27}], "agreement": {"margin": 0.03, "rev-vdW-DF2 against r²SCAN+rVV10": {"on_each_member's_sign": {"agree": 3, "disagree": 0}, "on_each_pair's_order": {"agree": 2, "disagree": 0, "too_close_to_tell": 1}, "mean_difference": -0.0867, "mean_absolute_difference_as_percent_of_the_mean_size": 76.5, "mean_absolute_difference_in_changes_between_members_as_percent_of_their_mean_size": 42.9}, "RPBE against r²SCAN+rVV10": {"on_each_member's_sign": {"agree": 3, "disagree": 0}, "on_each_pair's_order": {"agree": 2, "disagree": 1}, "mean_difference": -0.0833, "mean_absolute_difference_as_percent_of_the_mean_size": 73.5, "mean_absolute_difference_in_changes_between_members_as_percent_of_their_mean_size": 107.1}}}, {"quantity": "the desorption energy of the lowest adsorbed product found, in eV", "methods_and_checks": ["Plane-wave PAW DFT on slabs in the DFT code, with no zero-point terms. A learned potential proposed the structures, r²SCAN+rVV10 converged them, and any other method is a single point on those. This sort of step hasn't been checked against measurements. In a related check of 14 measured bonds of H, O, Cl and I atoms to metals, r²SCAN+rVV10 overbound by a mean 12% (28% in the four with a halogen), where RPBE erred by 5%. The methods' agreement is therefore also counted without them."], "members": [{"member": "Cl", "note": "Its own record lists a doubt.", "r²SCAN+rVV10": 3.2, "rev-vdW-DF2": 3.11, "RPBE": 1.85}, {"member": "Br", "note": "Its own record lists a doubt.", "r²SCAN+rVV10": 3.49, "rev-vdW-DF2": 3.36, "RPBE": 1.93}, {"member": "I", "note": "Its own record lists a doubt.", "r²SCAN+rVV10": 4.16, "rev-vdW-DF2": 4.08, "RPBE": 2.43}], "agreement": {"margin": 0.03, "all methods but RPBE": {"on_each_member's_sign": {"agree": 3, "disagree": 0}, "on_each_pair's_order": {"agree": 3, "disagree": 0}}, "all methods": {"on_each_member's_sign": {"agree": 3, "disagree": 0}, "on_each_pair's_order": {"agree": 3, "disagree": 0}}, "rev-vdW-DF2 against r²SCAN+rVV10": {"on_each_member's_sign": {"agree": 3, "disagree": 0}, "on_each_pair's_order": {"agree": 3, "disagree": 0}, "mean_difference": -0.1, "mean_absolute_difference_as_percent_of_the_mean_size": 2.8, "mean_absolute_difference_in_changes_between_members_as_percent_of_their_mean_size": 5.2}, "RPBE against r²SCAN+rVV10": {"on_each_member's_sign": {"agree": 3, "disagree": 0}, "on_each_pair's_order": {"agree": 3, "disagree": 0}, "mean_difference": -1.55, "mean_absolute_difference_as_percent_of_the_mean_size": 42.8, "mean_absolute_difference_in_changes_between_members_as_percent_of_their_mean_size": 39.6}}}, {"quantity": "the reaction energy, to the product in the gas, in eV", "methods_and_checks": ["Plane-wave PAW DFT on slabs in the DFT code, with no zero-point terms. A learned potential proposed the structures, r²SCAN+rVV10 converged them, and any other method is a single point on those. This sort of step hasn't been checked against measurements. In a related check of 14 measured bonds of H, O, Cl and I atoms to metals, r²SCAN+rVV10 overbound by a mean 12% (28% in the four with a halogen), where RPBE erred by 5%. The methods' agreement is therefore also counted without them."], "members": [{"member": "Cl", "note": "Its own record lists a doubt.", "r²SCAN+rVV10": 3.14, "rev-vdW-DF2": 2.96, "RPBE": 1.64}, {"member": "Br", "note": "Its own record lists a doubt.", "r²SCAN+rVV10": 3.39, "rev-vdW-DF2": 3.21, "RPBE": 1.82}, {"member": "I", "note": "Its own record lists a doubt.", "r²SCAN+rVV10": 3.97, "rev-vdW-DF2": 3.79, "RPBE": 2.16}], "agreement": {"margin": 0.03, "all methods but RPBE": {"on_each_member's_sign": {"agree": 3, "disagree": 0}, "on_each_pair's_order": {"agree": 3, "disagree": 0}}, "all methods": {"on_each_member's_sign": {"agree": 3, "disagree": 0}, "on_each_pair's_order": {"agree": 3, "disagree": 0}}, "rev-vdW-DF2 against r²SCAN+rVV10": {"on_each_member's_sign": {"agree": 3, "disagree": 0}, "on_each_pair's_order": {"agree": 3, "disagree": 0}, "mean_difference": -0.18, "mean_absolute_difference_as_percent_of_the_mean_size": 5.1, "mean_absolute_difference_in_changes_between_members_as_percent_of_their_mean_size": 0.0}, "RPBE against r²SCAN+rVV10": {"on_each_member's_sign": {"agree": 3, "disagree": 0}, "on_each_pair's_order": {"agree": 3, "disagree": 0}, "mean_difference": -1.63, "mean_absolute_difference_as_percent_of_the_mean_size": 46.5, "mean_absolute_difference_in_changes_between_members_as_percent_of_their_mean_size": 37.3}}}]}